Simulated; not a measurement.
{"formula": "Ag3Ga3Sn", "space_group": "P6_3/mmc", "property": "orbital make-up of the electronic states", "method": {"name": "r²SCAN, with Löwdin's projections of the states", "program": "our DFT code", "known_error": "In our tests on 61 crystals, our DFT code and VASP agreed within 0.05 eV on a centre and 1 point on a share nine times in ten, but another choice of orbitals often changes a share by 10 to 60% of itself, and typically moves a centre by 0.1 eV, or by 0.3 for an early metal's d and 0.7 for a metal's p."}, "notes": ["Our DFT code projects the states on free atoms' orbitals, made orthogonal by Löwdin's method, and our own script averages over energy, so counts and shares are approximate.", "A shell's centre is the mean energy of the middle 80% of its filled states, over all its element's atoms, and its marks are the means around their 10% and 90% points. Its count includes its share of the bonds, so a formally empty shell has one too.", "Energies are from the Fermi level, and states are counted down to −12 eV, or −17 for Ga 4s, Ga 4p, Sn 5s and Sn 5p. A shell may have gaps between its marks, so its centre is a mean and needn't be a level. Weight in a distant band can pull a mark far out, and the centre too.", "Densities of states are of both spins, and are converged to about 5%, except beside narrow peaks and in dips. Those at the Fermi level are averaged over about 0.1 eV, so beside a steep edge they take in its tail.", "The rest of the states lies in shells that aren't named, such as most elements' outer s, or in no orbital, as between the atoms. Most metals' empty p shells aren't projected on, so their neighbours' counts and shares take in part of that weight.", "These states are calculated without spin–orbit coupling, which would split Sn 5p.", "The remaining notes are on the crystal's structure and ground state.", "r²SCAN puts grey tin, the reference for Sn, about 0.1 eV per atom too far below white tin, the metal (against the real difference in Mehl et al., arXiv:2010.07168). So a metal's formation energy can be about 0.1 eV too high for each Sn atom, as our fit to measured intermetallics also finds, with a wide scatter. That changes its energy above the hull only where elemental Sn is a competing phase."], "values": {"filled_shells": {"Ag 4d": {"electrons_per_atom": 9.8, "centre_eV": -5.18, "lower_mark_eV": -6.2, "upper_mark_eV": -3.9}, "Ga 4s": {"electrons_per_atom": 1.3, "centre_eV": -5.58, "lower_mark_eV": -9.7, "upper_mark_eV": -1.4}, "Ga 4p": {"electrons_per_atom": 2.0, "centre_eV": -3.65, "lower_mark_eV": -8.4, "upper_mark_eV": -0.5}, "Sn 5s": {"electrons_per_atom": 1.7, "centre_eV": -7.02, "lower_mark_eV": -9.0, "upper_mark_eV": -1.7}, "Sn 5p": {"electrons_per_atom": 2.8, "centre_eV": -2.94, "lower_mark_eV": -6.3, "upper_mark_eV": -0.5}}, "states_at_the_fermi_level_per_eV_per_atom": 0.42, "mean_states_per_eV_per_atom_in_ranges_from_the_fermi_level": {"−1.5 to 0 eV": 0.38, "−0.3 to 0 eV": 0.39, "0 to 0.3 eV": 0.33, "0 to 1.5 eV": 0.34}, "shares_at_the_fermi_level_percent": {"Ga 4p": 47, "Sn 5p": 21, "Ga 4s": 11, "Ag 4d": 7, "Sn 5s": 4, "the rest": 12}, "states_at_the_fermi_level_per_eV_per_atom_of_its_element": {"Ag 4d": 0.063, "Ga 4s": 0.1, "Ga 4p": 0.45, "Sn 5s": 0.11, "Sn 5p": 0.61}}, "structure": {"cell": {"a": 8.121, "c": 4.828}, "sites": [["Ag", "6h", 0.5469, 0.0938, 0.25], ["Ga", "6h", 0.8876, 0.7752, 0.25], ["Sn", "2c", "1/3", "2/3", 0.25]], "relaxed_in": "r²SCAN", "starting_structure": "a calculated one from the Alexandria database"}, "ground_state": {"method": "r²SCAN", "program": "our DFT code", "energy_above_hull_meV_per_atom": 120, "magnetic_order": "none"}, "notes_on_the_results": {"notes": ["Within 1.5 eV of the Fermi level the density of states, per eV and atom and averaged over about 0.1 eV, is highest (0.42) at +1.05 eV. Within 1.5 eV of the Fermi level it is lowest (0.29) at +1.35 eV."]}, "run_times": {"this_property": ["Our DFT code, r²SCAN single point with density of states (14 atoms, 200 k-points, 1,400-point k-mesh for the density of states): 31 s on 16 vCPUs (Intel Xeon)."]}}